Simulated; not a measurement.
{"step": "Si2H6* → 2 SiH3*", "covered_by": "F*, 14 in the cell, or 13.6 a nm²", "face": "Ir(111)", "about": "Part of a network of reactions for the thermal atomic layer deposition of Ir on itself. The slab was cut from the crystal at rev-vdW-DF2's lattice (a = 3.859 Å), and is 11.1 Å thick, with its lowest 67% of atoms held. In rev-vdW-DF2's tests of this slab with Cl, CO and an adatom, a finer k-mesh than the energies' moved an energy of adsorption by up to 0.02 eV (1.0%), a wider cell (where the site was the same) by 0.05 eV (2.3%), and more held layers by 0.06 eV (2.9%), where the percentages are of those energies' mean size.", "method": "Plane-wave PAW DFT in our DFT code. rev-vdW-DF2 made the structures and vibrations, from starts that learned potentials proposed, and r²SCAN+rVV10, optB88-vdW and RPBE are single points on those structures. optB88-vdW is close kin to rev-vdW-DF2, so their agreement shows little. RPBE has no dispersion, so it binds large fragments too weakly, to the slab and to each other. A star marks what is adsorbed. Energies are electronic, with no zero-point energy unless they say so. PET-MAD ran with D3 dispersion. The slab is Ir96, with its lowest 64 atoms held, in a cell of 1.03 nm² by 30 Å, with a dipole correction. Its k-mesh is 2×2 shifted for structures and 3×3 shifted for energies, which are extrapolated from a Gaussian smearing of 0.2 eV. Each energy had a search for lower electronic states. rev-vdW-DF2's also tested for a magnet, and the other methods have spin only where it found one. In a bond or a structure the slab's atoms are marked (s) and the layer's (l), and z is from the slab's highest atom under the layer alone. Atoms count as bonded within 1.22 times the sum of their covalent radii plus 0.1 Å, and hollows of different stacking aren't told apart. Wavenumbers are with the slab held still, so by the reduced mass the stretch of a bond to one of its atoms is too low, by up to about half where that atom is much the lighter. The layer is held still too, so the stretch of a heavy atom's bond to one of its light atoms can be several times too low. The layer's copies are spectators, and whatever the equation names is added to them. Every structure has that same count, which stay whole on the slab but are arranged anew, and its energy is taken against the layer alone, as its own search arranged it, which needn't be the lowest way. What is added can squeeze the spectators into the rest of a small cell, which can cost more than on a wide face at this coverage. Only a metal atom that is added, bare or in a complex, may bond to spectators, and not if one of its ligands is their like. Any other bond to one counts as another species, and so as another step. Whether such a layer would form, or last at a process's temperature, isn't tested here. Each reactant and product is at its lowest found, in a cell of its own with the whole layer. But Si2H6* was sought by landing the free molecule, so a lower form may lie behind a barrier. A path may pass through such a form, and the values still count from the given one.", "the_layer_alone_in_rev-vdW-DF2": {"copies_by_their_bonds": {"F to 1 Ir": 14}}, "search": "The learned potential PET-MAD began 36 scans and 80 guesses with the bonds half made, and refined the lowest.", "known_errors": ["Against 15 barriers of small molecules on Ru, Rh, Ir and NiAl, derived from measurements (three are those of functionals that match molecular beams, one of them RPBE), the mean absolute error was 0.41 eV (46% of the mean size) in rev-vdW-DF2, 0.50 (55%) in r²SCAN+rVV10, 0.35 (39%) in optB88-vdW and 0.16 (18%) in RPBE. On average rev-vdW-DF2 put the 7 from the gas 0.56 eV (77%) too low, the 5 splittings on the surface 0.29 eV (31%) too low and the 3 recombinations 0.28 eV (22%) too high. In rev-vdW-DF2, 29 differences between them of over 0.2 eV (0.87 on average) were 58% off, and 86% had the right sign. So rev-vdW-DF2 missed our pass mark (0.2 eV and 25%, with differences under 50% off and 85% right in sign). RPBE met it. Trends between faces are barely tested. No measured case had a halogen, a precursor or a large ligand, or was on Mo or a silicide.", "That check is of clean faces. Among spectators only two values were checked, water's binding among O on Ru and CO's barrier to burning among O on Rh (with 0.44 of a layer, against the measured 0.5), and the mean absolute error was 0.18 eV (20% of the mean size) in rev-vdW-DF2, 0.33 (37%) in r²SCAN+rVV10, 0.18 (21%) in optB88-vdW and 0.27 (30%) in RPBE. These are too few for a pass.", "A lower arrangement may exist. A fragment that is no step's reactant has seldom had such a start.", "Of 161 random states and tops on covered faces, a search twice as long from another seed found one lower by over 0.1 eV for 29 (18%), by 1.12 eV at most, and only a higher one for 25. It found one for 1 of the 2 that had none.", "In 14 random cases with no spin in the narrower cells, VASP's r²SCAN+rVV10 gave the saddles' heights over their two ends within 0.008 eV of this program's on average (1.0% of their mean size), and 0.04 eV at worst."], "outcome": "Its barrier is unknown, which doesn't show that the step is slow. The search with the potential found no path from these reactants to these products. That may mean that the layer leaves it no room or reacts with it, or only that the search failed.", "notes": ["SiH3* has no energy on this layer, as no state was found in which both stay whole, with no bond between them that would count as another species."], "doubts": ["Some of these results are doubtful; see the notes after them."], "notes_on_the_results": {"doubts": ["In rev-vdW-DF2 1 of 2 starts of Si2H6* didn't stay as they were. The lowest of those became SiH3SiH2* + H*, 1.14 eV below the given state, which may be short-lived.", "On PET-MAD 19 of 56 starts of Si2H6* broke up, so it may split where it reaches the slab, as most of those starts put it in a ready hole in the layer. Its state is only the lowest that stayed whole."]}, "run_times": ["a search for a fragment's layers with the learned potential PET-MAD (118 atoms): 2,085 s on 16 vCPUs (AMD EPYC).", "anneals by molecular dynamics, and relaxations with a learned potential, and not DFT (110 atoms): 94 s on one shared H100.", "relaxations with a learned potential, and not DFT (110 atoms): 1 s on one shared H100.", "rev-vdW-DF2 relaxation of a slab in our DFT code, 4 runs (110 atoms): 66 to 93 s each on 16 vCPUs (AMD EPYC).", "rev-vdW-DF2 single point on a slab in our DFT code, with a search for lower electronic states (110 atoms): 434 s on 16 vCPUs (AMD EPYC).", "a search for a fragment's poses with the learned potential PET-MAD (104 atoms): 441 s on 16 vCPUs (AMD EPYC).", "a search for a fragment's poses among spectators with the learned potential PET-MAD (118 atoms): 886 s on 16 vCPUs (Intel Xeon).", "a search for a step's saddles with the learned potential PET-MAD (118 atoms): 2,781 s on 16 vCPUs (Intel Xeon)."]}